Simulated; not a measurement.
{"property": "adsorption energy", "adsorbate": "SiMe4", "adsorbate_name": "tetramethylsilane", "adsorbate_formula": "C4H12Si", "surface": "a free monolayer of WSe₂", "series": ["Adsorption of trimethylsilyl compounds, Me3SiX, on a free monolayer of WSe₂, changing the group X", "Adsorption of the methylchlorosilanes on a free monolayer of WSe₂, changing the number of Cl", "Adsorption of the methylsilanes on a free monolayer of WSe₂, changing the number of methyl groups", "Adsorption of the compounds SiX4 on a free monolayer of WSe₂, changing the ligands", "Adsorption of SiMe4 on layered materials, changing the material"], "definition": "The energy of the slab with one adsorbate, less those of the relaxed clean slab and the free adsorbate, so that a negative one means binding. It has no zero-point, thermal or spin–orbit term.", "method": "Plane-wave PAW DFT, with a dipole correction and Gaussian smearing of 0.01 eV, extrapolated to none. r²SCAN+rVV10 relaxed the slabs at a cutoff of 570 eV with a shifted 2×2 mesh. rev-vdW-DF2, RPBE-D3, HSE06-D3 and ωB97M-V are self-consistent single points on those structures, at 510 eV (570 for ωB97M-V). D3 is the dftd3 library's, with zero damping for RPBE and Becke–Johnson damping for HSE06. The free adsorbate is in a box, at Γ, relaxed from a conformer that the learned potential OrbMol chose. The DFT code's cutoffs are the middle of a smooth edge, and its single points have its search for lower electronic states. The slab's runs have no spin, and that with the adsorbate was tested for a magnetic state.", "slab": "The sheet has the bulk crystal's lattice, and one atom is held so that it can't drift. Its cell has 32 Se and 16 W, and one adsorbate on one side, which is 0.66 per nm².", "search": "The learned potential PET-MAD with D3 and another learned potential proposed poses from 240 starts and 48 further moves. DFT took a few steps in 10 trials, and went on to relax 4. The search was for the whole molecule, and didn't look for its reactions, whose products may lie much lower. Starts were put in contact, so a barrier may lie between the gas and a structure here.", "known_errors": "Against 9 measured energies of hydrocarbons, N₂ and CO on graphite or graphene, r²SCAN+rVV10 passed our check. It missed them by 0.01 eV on average (3% of their mean), and changes between like cases by 0.02 eV (7%). The other methods' errors in the energies were 6% in rev-vdW-DF2 and 6% in RPBE-D3. None of those adsorbates had Si, so this case counts as unchecked. In 76 adsorptions of molecules on silicon and, less often, its oxide and nitride, mostly weak ones, the mean differences from our values corrected to CCSD(T) were 8% (0.05 eV) for r²SCAN+rVV10, 10% for rev-vdW-DF2, 12% for ωB97M-V, 15% for RPBE-D3 and 17% for HSE06-D3. In 70 random cases, two searches that were at least as thorough as this one differed by over 0.05 eV in five (by up to 1.2 eV, or about 50%), and in a sixth only one of them found a minimum with the molecule whole. So a lower structure is missed in a few per cent or more. In 25 cases, 1.3 to 2 times the area moved the energy by 0.02 eV on average (1%), and 0.19 at most. In 27 cases on nine crystalline faces, a slab half as thick again moved it by 0.01 eV on average (1%) and 0.08 at most, but on rutile TiO₂(110) the thickness moved it by up to 0.3 eV (12%).", "adsorption_energy_eV": {"r²SCAN+rVV10": -0.35, "rev-vdW-DF2": -0.33, "RPBE-D3": -0.46, "HSE06-D3": -0.58, "ωB97M-V": -0.43}, "agreement": "The 5 functionals agree on the sign. They span 0.25 eV, or 71% of r²SCAN+rVV10's value.", "in_r²SCAN+rVV10": {"geometry": {"about": "A bond here is a distance within 0.4 Å of the sum of two covalent radii, or 0.3 Å with H.", "binding": "No atom of it is within bonding distance of the surface, and it has no ordinary hydrogen bond.", "pair_that_comes_nearest_to_a_bond_ang": {"adsorbate H to surface Se": 3.08}, "height_of_its_lowest_C_over_the_outermost_Se_ang": 3.55, "largest_move_in_the_slab_but_for_H_ang": {"Se": 0.0}, "shortest_distance_to_its_periodic_images_ang": 8.31}, "parts_of_the_energy_eV": {"straining_the_slab": 0.0, "straining_the_adsorbate": 0.0, "joining_the_two_in_those_shapes": -0.35}, "rVV10's_term_within_the_whole_eV": -0.28, "bader_charges_e": {"net_on_the_adsorbate's_atoms": -0.01}, "dipole_of_the_free_adsorbate_debye": 0.0, "shift_of_the_vacuum_level_on_adsorption_eV": -0.05, "structure": {"about": "In Å, from the slab's nearest atom, with z along the outward normal.", "cell_ang": [[13.2, 0.0, 0.0], [-6.6, 11.431, 0.0], [0.0, 0.0, 24.0]], "adsorbate": ["Si 1.64 -0.95 4.18", "C 0.11 -1.82 3.55", "H 0.06 -2.86 3.90", "H 0.08 -1.85 2.46", "H -0.81 -1.32 3.89", "C 3.17 -1.84 3.56", "H 3.20 -1.86 2.47", "H 4.08 -1.36 3.91", "H 3.19 -2.88 3.90", "C 1.65 0.82 3.55", "H 1.65 0.85 2.46", "H 2.54 1.36 3.89", "H 0.78 1.37 3.89", "C 1.63 -0.94 6.05", "H 1.63 -1.96 6.45", "H 0.75 -0.43 6.44", "H 2.52 -0.44 6.45"], "nearest_atoms_of_the_slab": ["Se 0.00 0.00 0.00", "Se 3.31 0.00 0.00", "Se 1.65 -2.86 0.00", "Se -1.65 -2.86 0.00", "Se 1.65 2.86 0.00", "Se 4.95 -2.86 0.00", "W 1.65 0.95 -1.66", "W 0.00 -1.91 -1.66", "W 3.30 -1.91 -1.66", "Se -3.30 0.00 0.00"]}}, "orbital_levels_from_the_vacuum_eV": {"about": "A thin slab's edges differ from a thick crystal's, and may be those of either face. An empty level within 1.2 eV of the vacuum is left out.", "r²SCAN+rVV10": {"clean_slab_over_the_whole_zone": {"highest_filled": -5.35, "lowest_empty": -3.65}, "free_adsorbate": {"highest_filled": -7.26}, "clean_slab_on_the_mesh": {"highest_filled": -5.4, "lowest_empty": -3.58}, "with_the_adsorbate_on_the_mesh": {"highest_filled": -5.36, "lowest_empty": -3.53, "shares_of_those_on_the_adsorbate": [0.0, 0.0]}}, "HSE06": {"clean_slab_over_the_whole_zone": {"highest_filled": -5.48, "lowest_empty": -3.44}, "free_adsorbate": {"highest_filled": -7.92}, "clean_slab_on_the_mesh": {"highest_filled": -5.54, "lowest_empty": -3.36}, "with_the_adsorbate_on_the_mesh": {"highest_filled": -5.51, "lowest_empty": -3.33, "shares_of_those_on_the_adsorbate": [0.0, 0.0]}}}, "runs_below": "They are those on the slab with its adsorbate, and any that ran out of memory. The references' had like inputs, and are left out with their warnings. The first steps were stopped after six on purpose, which the DFT code can call a failure.", "run_times": ["relaxations with a learned potential, and not DFT (65 atoms): 26 s on one shared H100.", "search for poses with the learned potential PET-MAD-S 1.6.0 and D3 (65 atoms): 1,065 s on 16 vCPUs (AMD EPYC).", "r²SCAN+rVV10 first steps from several poses in the DFT code, 3 runs (65 atoms): 543 to 818 s each on 8 vCPUs (AMD EPYC).", "r²SCAN+rVV10 relaxation, 2 runs (65 atoms): 136 to 215 s each on 8 vCPUs (Intel Xeon).", "r²SCAN+rVV10 single point, 2 runs (65 atoms): 750 to 865 s each on 16 vCPUs (Intel Xeon).", "rev-vdW-DF2 and RPBE single points (65 atoms): 141 s on 8 vCPUs (Intel Xeon).", "run in the DFT code that needed more memory, 2 runs: 898 to 902 s each on 8 vCPUs (AMD EPYC, Intel Xeon).", "HSE06 single point (65 atoms): 1,449 s on 16 vCPUs (Intel Xeon).", "ωB97M-V single point (65 atoms): 3,754 s on 16 vCPUs (Intel Xeon)."]}